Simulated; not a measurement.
{"series": "Guests making the same hops into vacancies of amorphous W₃₉Si₂₃N₃₈, in which only the guest changes", "guest": "Ge", "host": "amorphous W₃₉Si₂₃N₃₈", "what": "One Ge atom on a site of W, hopping into a vacancy of that site's element beside it. A real glass needn't diffuse by vacancies, which can close up, above all when it's warm.", "method": "Plane-wave PAW DFT in our DFT code, in neutral cells at the host's own lattice, with a Gaussian smearing of 0.1 eV and no vibrational terms. r²SCAN relaxed the atoms to about 0.025 eV/Å, and ran climbing-image elastic bands to 0.06, at the one k-point (¼, ¼, ¼) and without the program's default test that a top has only one unstable direction. Its energies are single points with a search for lower electronic states, on a shifted 2×2×2 mesh, with a smooth cutoff centred on 510 eV, and are extrapolated to no smearing. PBEsol and RPBE have the same structures, scaled to the host's volume in that functional, with no relaxation or search of their own, so a very low barrier can come out negative. They start from r²SCAN's state, or for a foreign guest from V to Ni afresh, with a moment on it.", "search": "The learned potential PET-MAD-S 1.6 tried 24 random vacancies, each with up to three of its nearest like atoms. 21 stayed open at both ends of a hop with a barrier, and each took its easiest such hop. r²SCAN ran 12 of them for the host's own atom, and these are among those that it confirmed. So they aren't a fair sample of all its sites, and probably favour that atom over a guest. A guest starts from that atom's band. The potential also relaxed three bowed paths for it, and r²SCAN ran the lowest that went another way, if that was about as low. Other neighbours' hops, and the vacancy's way back round the guest, weren't tried.", "definitions": "The substitution energy is that of exchanging a host atom for the guest, with both elements as reservoirs. It and the binding count from any lower state to which the host relaxed once its atom was put back (host_settled_by_eV). A vacancy's formation energy is against its own element too. The binding is positive where the guest makes the vacancy cheaper to form. The barrier is the path's top over its start. The activation over the host's own atom is the guest's barrier, less that atom's on the same hop and less the binding. An element's reference is its crystal, relaxed in each functional: diamond-type Ge; body-centred cubic W. A rate is (kT/h) exp(−barrier/kT), with that prefactor assumed, for a guest that is already at the start. It ignores the hop back, and so is no rate of diffusion. Neighbours lie within 0.45 Å of the sum of the two covalent radii. Charges and volumes are Bader's, and are null where the program warned of unstable basins at or beside the guest, and for Be, whose charges proved erratic. Moments are Hirshfeld's, and in a host that is otherwise no magnet a small one on the cell alone may be an artefact. atoms_near lists those within 3.6 Å of the guest, by their x, y and z from it in Å. band is at the one k-point, and gives each image's distance of the guest from its start in Å, and its energy in eV. Of the other bands, an unfinished one was usually stopped as too high, so its top is no saddle, and one to no well ends under 0.05 eV below its top. band's_warnings are the program's own codes. estimated_change_at_a_relaxed_volume_eV comes from the pressures and the bulk modulus, and isn't included in any value.", "lab_check": "This sort of host hasn't been checked. In metallic glasses, changes between guests in the main method's mean activation over the host's own atom missed those in measured activation energies of diffusion by 105% of their size.", "known_errors": "Sites differ, and one guest's barriers in one host scatter by a median 60% of their mean. A missed path leaves a barrier too high. Twice as many bowed paths from another seed moved 48 barriers by a mean of 0.000 eV (0.0% of their mean size). Going from the one k-point to the mesh moved 1309 barriers of voids and vacancies by a mean of 0.05 eV (5% of their mean size), and a 3×3×3 mesh then moved 16 voids' barriers by a mean of 0.02 eV (1% of their mean size). VASP's r²SCAN, on the same structures, differed from 23 barriers by a mean of 0.005 eV (0.5% of their mean size). The test of a top's order left 13 voids' barriers unchanged, 12 of them in metallic glasses. Three more, in trial cells of nitrides, gave no comparison, as the repeat found a lower start. No larger cell was tried.", "the_host": {"cells": "3 periodic cells with no surface, chosen from four or five for a low energy and no strong Bragg peak, though so small a cell can be partly ordered or demixed. Learned potentials quenched them from the melt (NEP89, under 1 GPa, at about 7 and 30 K/ps), with springs to keep hot anions from pairing. The learned PET-MAD-S 1.6 annealed each briefly and kept whichever of 330 or more local disturbances, swaps of unlike atoms among them, lowered it, and r²SCAN relaxed it to about zero stress. Such a glass can still settle further, and a deposited film can be more porous, less pure or crystalline.", "atoms_in_a_cell": {"N": 43, "Si": 26, "W": 43}, "in_r²SCAN_without_spin": {"density_g_cm3": 10.99, "one_cell's_rough_bulk_modulus_GPa": 190, "states_at_the_Fermi_level_per_eV_and_atom": 0.27, "mean_Bader_charges_e": {"N": -1.89, "Si": 1.61, "W": 0.91}}}, "over_the_hops": {"on_W_sites": {"substitution_energy_eV": {"count": 4, "mean": {"r²SCAN": 0.87, "PBEsol": 0.68, "RPBE": 0.74}, "r²SCAN's_range": [0.18, 1.89], "r²SCAN's_standard_error": 0.42, "methods'_agreement_beyond_0.05_eV": {"on_each_member's_sign": {"agree": 2, "disagree": 1, "too_close_to_tell": 1}, "on_each_pair's_order": {"agree": 5, "disagree": 0, "too_close_to_tell": 1}}}, "activation_over_the_host's_own_atom_eV": {"count": 3, "mean": {"r²SCAN": -1.23, "PBEsol": -1.19, "RPBE": -1.1}, "r²SCAN's_range": [-1.67, -0.35], "r²SCAN's_standard_error": 0.44, "methods'_agreement_beyond_0.05_eV": {"on_each_member's_sign": {"agree": 3, "disagree": 0}, "on_each_pair's_order": {"agree": 2, "disagree": 0, "too_close_to_tell": 1}}}}}, "hops": [{"hop": 1, "cell": 1, "between_sites_of": "W", "left_the_site": "With no vacancy beside it, the guest slid 1.1 Å off the site.", "no_binding": "The guest's places with and without the vacancy are 1.3 Å apart, so the difference between two sites might count as binding.", "substitution_energy_eV": {"r²SCAN": 0.21, "PBEsol": -0.06, "RPBE": 0.08}, "barrier_of_the_host's_own_atom_eV": {"r²SCAN": 1.34, "PBEsol": 1.42, "RPBE": 1.16}, "vacancy's_formation_energy_with_no_guest_eV": {"PBEsol": 0.91, "RPBE": 0.62}, "host_settled_by_eV": {"r²SCAN": 0.02}, "in_r²SCAN": {"with_no_vacancy": {"distance_from_the_site_Å": 1.1, "neighbours": {"N": {"count": 1, "shortest_Å": 1.99, "mean_Å": 1.99}, "Si": {"count": 1, "shortest_Å": 2.49, "mean_Å": 2.49}, "W": {"count": 6, "shortest_Å": 2.68, "mean_Å": 2.86}}, "charge_e": 0.21, "volume_Å³": 15.4, "moment_μB": 0.0}, "at_the_start": {"neighbours": {"N": {"count": 1, "shortest_Å": 2.01, "mean_Å": 2.01}, "Si": {"count": 2, "shortest_Å": 2.49, "mean_Å": 2.54}, "W": {"count": 4, "shortest_Å": 2.67, "mean_Å": 2.84}}, "charge_e": 0.26, "volume_Å³": 16.4, "moment_μB": 0.0, "atoms_near": "N -1.63 0.95 0.71; Si 2.30 0.93 0.26; Si -0.65 0.85 -2.35; W 1.75 -0.88 1.81; W -2.38 -0.97 1.09; N 0.73 -2.55 -1.00; W -0.14 -2.70 0.88; W 1.05 2.46 -1.43; N -0.88 -0.76 -2.97; N 0.80 0.48 3.13; W -1.96 2.61 -0.25; W -0.65 -1.16 3.01; N -2.97 -1.13 -1.00; N -2.11 1.76 -2.12"}, "at_the_top": {"neighbours": {"N": {"count": 1, "shortest_Å": 1.91, "mean_Å": 1.91}, "Si": {"count": 2, "shortest_Å": 2.35, "mean_Å": 2.54}, "W": {"count": 4, "shortest_Å": 2.56, "mean_Å": 2.85}}, "charge_e": 0.31, "volume_Å³": 15.6, "moment_μB": 0.0, "atoms_near": "N -1.90 -0.24 0.01; Si 2.22 -0.47 -0.59; W 0.77 1.28 -2.08; N 0.49 -0.77 2.53; Si -0.30 2.68 -0.36; W 1.45 -2.09 1.12; W -2.28 1.38 -1.06; W 1.75 2.42 1.10; W 2.64 0.07 2.08; Si -0.91 -0.17 -3.23; W -2.64 -2.16 0.44; W -0.92 -2.37 2.36; W -1.32 2.70 1.79; W 0.36 1.10 3.32; W -3.15 0.35 1.59; N -1.81 0.90 2.95"}, "moving_most_across_the_top": "the guest", "at_the_end": {"neighbours": {"N": {"count": 1, "shortest_Å": 1.95, "mean_Å": 1.95}, "Si": {"count": 2, "shortest_Å": 2.37, "mean_Å": 2.46}, "W": {"count": 7, "shortest_Å": 2.67, "mean_Å": 2.93}}, "charge_e": 0.27, "volume_Å³": 14.4, "moment_μB": 0.0}, "jump_Å": 1.87, "neighbours_left_behind": 3, "other_atoms_that_moved_over_1_Å": [], "band": [[0.0, 0.0], [0.2, 0.07], [0.6, 0.44], [1.0, 0.91], [1.4, 1.17], [1.6, 1.11], [1.9, 1.04]], "moved_with_spin": false, "rise_in_the_cell's_pressure_from_start_to_top_GPa": 0.52, "estimated_change_at_a_relaxed_volume_eV": {"barrier": 0.0}}}, {"hop": 2, "cell": 1, "between_sites_of": "W", "substitution_energy_eV": {"r²SCAN": 0.18, "PBEsol": -0.05, "RPBE": 0.12}, "activation_over_the_host's_own_atom_eV": {"r²SCAN": -0.35, "PBEsol": -0.24, "RPBE": -0.35}, "barrier_of_the_host's_own_atom_eV": {"r²SCAN": 1.41, "PBEsol": 1.29, "RPBE": 1.21}, "in_r²SCAN": {"with_no_vacancy": {"distance_from_the_site_Å": 0.3, "neighbours": {"N": {"count": 2, "shortest_Å": 1.99, "mean_Å": 2.04}, "Si": {"count": 1, "shortest_Å": 2.46, "mean_Å": 2.46}, "W": {"count": 4, "shortest_Å": 2.62, "mean_Å": 2.95}}, "charge_e": 0.58, "volume_Å³": 15.2, "moment_μB": 0.0}, "at_the_start": {"neighbours": {"N": {"count": 2, "shortest_Å": 1.89, "mean_Å": 2.01}, "Si": {"count": 1, "shortest_Å": 2.55, "mean_Å": 2.55}, "W": {"count": 3, "shortest_Å": 2.68, "mean_Å": 2.83}}, "charge_e": 0.66, "volume_Å³": 15.4, "moment_μB": 0.0, "atoms_near": "N 1.83 0.44 0.20; N -1.43 1.46 -0.60; Si -1.63 -0.39 1.92; W -0.38 0.90 -2.49; W 0.64 -2.08 -1.67; N 0.69 -2.89 0.28; W 2.85 -0.92 -0.66; N -0.62 2.43 1.84; N -1.58 -2.43 -1.17; Si -1.10 2.94 0.21; N -1.70 -2.17 1.75; Si -0.97 -3.15 0.33; W 0.08 0.86 3.25; Si -3.06 1.03 -1.15; N -0.14 -0.99 -3.32"}, "at_the_top": {"neighbours": {"N": {"count": 1, "shortest_Å": 1.83, "mean_Å": 1.83}, "Si": {"count": 1, "shortest_Å": 2.63, "mean_Å": 2.63}, "W": {"count": 3, "shortest_Å": 2.62, "mean_Å": 2.85}}, "charge_e": 0.53, "volume_Å³": 17.1, "moment_μB": 0.0}, "moving_most_across_the_top": "the guest", "at_the_end": {"neighbours": {"N": {"count": 1, "shortest_Å": 1.9, "mean_Å": 1.9}, "Si": {"count": 2, "shortest_Å": 2.52, "mean_Å": 2.52}, "W": {"count": 3, "shortest_Å": 2.58, "mean_Å": 2.94}}, "charge_e": 0.4, "volume_Å³": 16.5, "moment_μB": 0.0}, "jump_Å": 2.67, "neighbours_left_behind": 4, "other_atoms_that_moved_over_1_Å": [], "band": [[0.0, 0.0], [0.2, 0.07], [0.5, 0.26], [0.8, 0.45], [1.1, 0.6], [1.4, 0.76], [1.7, 0.45], [2.0, 0.06], [2.2, -0.23], [2.5, -0.4], [2.7, -0.43]], "moved_with_spin": false, "rise_in_the_cell's_pressure_from_start_to_top_GPa": 0.21, "estimated_change_at_a_relaxed_volume_eV": {"barrier": 0.0}}}, {"hop": 3, "cell": 2, "between_sites_of": "W", "doubts": ["Some of these results are doubtful; see the notes after them."], "substitution_energy_eV": {"r²SCAN": 1.89, "PBEsol": 1.72, "RPBE": 1.62}, "activation_over_the_host's_own_atom_eV": {"r²SCAN": -1.67, "PBEsol": -1.57, "RPBE": -1.42}, "barrier_of_the_host's_own_atom_eV": {"r²SCAN": 0.93, "PBEsol": 0.76, "RPBE": 0.6}, "vacancy's_formation_energy_with_no_guest_eV": {"r²SCAN": 1.03, "PBEsol": 1.45, "RPBE": 1.05}, "in_r²SCAN": {"with_no_vacancy": {"distance_from_the_site_Å": 0.3, "neighbours": {"Si": {"count": 2, "shortest_Å": 2.35, "mean_Å": 2.48}, "W": {"count": 6, "shortest_Å": 2.46, "mean_Å": 2.93}}, "charge_e": -0.04, "volume_Å³": 15.4, "moment_μB": 0.0}, "at_the_start": {"neighbours": {"Si": {"count": 3, "shortest_Å": 2.44, "mean_Å": 2.58}, "W": {"count": 5, "shortest_Å": 2.72, "mean_Å": 2.9}}, "charge_e": -0.21, "volume_Å³": 17.7, "moment_μB": 0.0, "atoms_near": "Si 2.39 0.50 -0.04; N 1.00 1.03 2.08; Si 0.93 -0.71 -2.37; Si -2.59 0.50 -0.41; W 0.89 -2.53 -0.40; W -1.39 -1.46 -1.89; W 1.44 -0.93 2.31; W 0.43 2.70 1.19; W -0.95 0.88 2.88; N -0.18 2.32 -2.21; W -1.34 0.87 -2.97; N -1.83 -0.86 2.71; N 2.65 2.20 0.10; N 1.99 -2.54 1.27"}, "at_the_top": {"neighbours": {"Si": {"count": 3, "shortest_Å": 2.44, "mean_Å": 2.59}, "W": {"count": 5, "shortest_Å": 2.72, "mean_Å": 2.87}}, "charge_e": -0.15, "volume_Å³": 17.2, "moment_μB": 0.0}, "moving_most_across_the_top": "Si, 2.4 Å from the guest", "at_the_end": {"neighbours": {"N": {"count": 1, "shortest_Å": 2.04, "mean_Å": 2.04}, "Si": {"count": 1, "shortest_Å": 2.55, "mean_Å": 2.55}, "W": {"count": 6, "shortest_Å": 2.6, "mean_Å": 2.87}}, "charge_e": 0.14, "volume_Å³": 15.8, "moment_μB": 0.0}, "jump_Å": 1.43, "neighbours_left_behind": 3, "other_atoms_that_moved_over_1_Å": [], "band": [[0.0, 0.0], [0.1, 0.08], [0.2, 0.19], [0.2, -0.11], [0.1, -0.33], [0.4, -0.15], [0.8, 0.13], [1.2, 0.17], [1.4, 0.17]], "band's_warnings": ["neb_end_point"], "moved_with_spin": false, "rise_in_the_cell's_pressure_from_start_to_top_GPa": 0.05, "estimated_change_at_a_relaxed_volume_eV": {"barrier": 0.0}}, "notes_on_the_results": {"doubts": ["The motion across the top is chiefly that of other atoms, so the barrier of the hopping atom's own step may differ.", "Between its ends the band dips 0.3 eV below both, so the barrier isn't that of leaving the lowest state on the way.", "The end lies under 0.05 eV below the top, on the band or in the single points, so the guest may fall straight back."]}}, {"hop": 4, "cell": 3, "between_sites_of": "W", "doubts": ["Some of these results are doubtful; see the notes after them."], "substitution_energy_eV": {"r²SCAN": 1.22, "PBEsol": 1.12, "RPBE": 1.13}, "activation_over_the_host's_own_atom_eV": {"r²SCAN": -1.67, "RPBE": -1.54}, "barrier_of_the_host's_own_atom_eV": {"r²SCAN": 2.19, "PBEsol": 2.25, "RPBE": 2.16}, "in_r²SCAN": {"with_no_vacancy": {"distance_from_the_site_Å": 0.6, "neighbours": {"N": {"count": 1, "shortest_Å": 1.94, "mean_Å": 1.94}, "Si": {"count": 1, "shortest_Å": 2.58, "mean_Å": 2.58}, "W": {"count": 6, "shortest_Å": 2.56, "mean_Å": 2.78}}, "charge_e": 0.15, "volume_Å³": 14.1, "moment_μB": 0.0}, "at_the_start": {"neighbours": {"N": {"count": 1, "shortest_Å": 1.92, "mean_Å": 1.92}, "Si": {"count": 2, "shortest_Å": 2.45, "mean_Å": 2.51}, "W": {"count": 5, "shortest_Å": 2.59, "mean_Å": 2.86}}, "charge_e": 0.3, "volume_Å³": 14.6, "moment_μB": 0.0, "atoms_near": "N -0.87 0.01 1.71; Si 0.06 -2.32 -0.78; Si 1.58 0.92 -1.81; W 2.51 0.29 0.53; W -1.06 1.35 -2.03; N -1.70 -2.03 -0.58; W 0.73 0.86 2.53; W -1.16 2.82 0.55; Si -2.48 -0.58 1.76; Si 1.35 2.86 -0.09; W -2.61 -0.65 -1.70; N -3.38 -0.11 0.33; N 2.49 -1.96 1.28"}, "at_the_top": {"neighbours": {"N": {"count": 1, "shortest_Å": 1.86, "mean_Å": 1.86}, "Si": {"count": 2, "shortest_Å": 2.29, "mean_Å": 2.45}, "W": {"count": 2, "shortest_Å": 2.45, "mean_Å": 2.58}}, "charge_e": 0.39, "volume_Å³": 15.7, "moment_μB": 0.0}, "moving_most_across_the_top": "Si, 2.6 Å from the guest", "at_the_end": {"neighbours": {"N": {"count": 1, "shortest_Å": 1.87, "mean_Å": 1.87}, "Si": {"count": 2, "shortest_Å": 2.29, "mean_Å": 2.47}, "W": {"count": 2, "shortest_Å": 2.46, "mean_Å": 2.54}}, "charge_e": 0.33, "volume_Å³": 15.8, "moment_μB": 0.0}, "jump_Å": 1.32, "neighbours_left_behind": 3, "other_atoms_that_moved_over_1_Å": ["Si 1.0"], "band": [[0.0, 0.0], [0.1, 0.02], [0.1, 0.06], [0.1, 0.16], [0.2, 0.25], [0.4, 0.37], [0.6, 0.51], [0.8], [0.9], [1.1, 0.55], [1.3, 0.52]], "moved_with_spin": false, "rise_in_the_cell's_pressure_from_start_to_top_GPa": -0.65, "estimated_change_at_a_relaxed_volume_eV": {"barrier": 0.01}}, "notes_on_the_results": {"doubts": ["The end lies under 0.05 eV below the top, on the band or in the single points, so the guest may fall straight back.", "At the end, the guest lies over 1 Å from its place in the hop of the host's own atom."]}}], "run_times": ["r²SCAN relaxations and elastic bands in our DFT code, for a hop into a vacancy, 4 runs (111 atoms): 34 to 45 s each on one H200.", "searches for lower electronic states, and single points in r²SCAN, PBEsol and RPBE, in our DFT code, 6 runs (111 to 112 atoms): 32 to 93 s each on one H200.", "a search for paths on the learned potential PET-MAD-S 1.6, 4 runs (111 atoms): 508 to 580 s each on 4 vCPUs (AMD EPYC).", "r²SCAN relaxations and elastic bands in our DFT code, for a hop into a vacancy, 4 runs (111 atoms): 28 to 35 s each on one H100.", "searches for lower electronic states, and single points in r²SCAN, PBEsol and RPBE, in our DFT code, 10 runs (111 to 112 atoms): 30 to 105 s each on one H100.", "r²SCAN relaxations in our DFT code, of a guest on the host's site, 4 runs (112 atoms): 148 to 232 s each on 8 vCPUs (AMD EPYC 9755).", "r²SCAN relaxation of an element's crystal in our DFT code, 2 runs (1 to 2 atoms): 7 to 9 s each on 8 vCPUs (AMD EPYC).", "PBEsol relaxation of an element's crystal in our DFT code, 2 runs (1 to 2 atoms): 6 to 7 s each on 8 vCPUs (AMD EPYC).", "RPBE relaxation of an element's crystal in our DFT code, 2 runs (1 to 2 atoms): 7 to 8 s each on 8 vCPUs (AMD EPYC)."]}